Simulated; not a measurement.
{"formula": "Mg2TaRh5B2", "space_group": "P4/mbm", "property": "optical response and colour of a metal", "method": {"name": "r²SCAN", "program": "dft", "known_error": "In our tests on 21 metals, its reflectance near 633 nm missed the measured one by 4 percentage points in the median, but by 19 to 28 in copper, TiN and AuAl₂, and in an earlier test by 38 in VN."}, "notes": ["The spectrum is that of independent particles, without local fields or spin–orbit coupling. The free electrons' damping isn't calculated, but taken as 0.1 eV. The transitions between bands are smeared by 0.1 eV, and their lifetimes, which would smooth peaks and dips, are left out.", "A reflectance is a flat surface's at normal incidence, and the colour is that of its mirror reflection in daylight. They and ε are means over polarisations. The film is free-standing and has that mean ε, and the sunlight is AM1.5G. The sphere is far smaller than the wavelength, and a value for a range is a mean over photon energy.", "The lowest plasmon is taken as the first energy at which ε₁ rises through zero with an ε₂ under 2, or under 5 if that zero is sharp. The strongest peak of energy loss can lie far higher. Over 8 eV ε₁ often grazes zero, so the plasmon can be many eV wide, and another zero could have counted. Its energy hasn't been tested against measurement."], "values": {"unscreened_plasma_energy_of_free_electrons_eV": 2.94, "least_unscreened_plasma_energy_over_polarisations_eV": 2.73, "polarisation_of_plasmon_and_onset": "along c", "lowest_plasmon_eV": 16.99, "interband_onset_eV": null, "reflectance_percent": {"450 nm": 48, "550 nm": 45, "633 nm": 46, "650 nm": 46}, "permittivity_at_633_nm": {"ε1": 6.9, "ε2": 17}, "interband_ε2": {"0.5 eV": 58, "0.75 eV": 36, "1 eV": 26, "1.25 eV": 20, "1.5 eV": 18, "2 eV": 17, "3 eV": 17, "5 eV": 11}, "colour_CIELAB": {"L*": 74, "a*": 1, "b*": -2, "C*": 2}, "sunlight_absorbed_by_an_opaque_piece_percent": 48, "daylight_through_a_10_nm_film_percent": 26, "width_of_hyperbolic_range_eV": 0.0, "absorption_of_a_small_sphere_in_water_um2_per_um3": {"400 to 700 nm": 12, "700 to 1350 nm": 6.3}, "mean_interband_ε2_from_800_to_2500_nm": 29}, "structure": {"cell": {"a": 9.442, "c": 2.984}, "sites": [["Mg", "4g", 0.1762, 0.6762, 0], ["Ta", "2a", 0, 0, 0], ["Rh", "2c", 0, 0.5, 0.5], ["Rh", "8j", 0.0718, 0.2182, 0.5], ["B", "4g", 0.3795, 0.8795, 0]], "relaxed_in": "r²SCAN", "starting_structure": "a calculated one from the Alexandria database"}, "ground_state": {"method": "r²SCAN", "program": "dft", "energy_above_hull_meV_per_atom": 29, "magnetic_order": "none"}, "notes_on_the_results": {"notes": ["The free electrons' plasma energy is 2.94 eV (2.7 across c and 3.3 along c). The plasmon is given for light polarised along c, where the crystal conducts best. That polarisation's ε₁ first rises through zero at 1.59 eV, but with an ε₂ of 13 that is too damped to count as a plasmon. The lowest zero that is sharp, or has little loss, is the plasmon at 16.99 eV.", "For light polarised along c, the ε₂ of the transitions between bands is already over 1 at 0.3 eV, the lowest energy that is looked at, so no onset is given. A clear window, in which it stays under 1 just above the plasmon, is looked for only where the plasmon lies under 5 eV.", "At 633 nm, depending on the polarisation, it reflects 48% across c and 44% along c, a contrast of 4 points.", "The absorption of a small sphere of it in water has no strong, clear peak between 0.5 and 5 eV, but rises to 46 μm² per μm³ by 5 eV. The sphere's plasmon needs ε₁ near −3.5 and a small ε₂.", "From 0.52 eV to 1.59 eV, ε₁ is negative for one polarisation and positive for another, and that is the widest of several such stretches. But to count as hyperbolic it has to be larger in size than ε₂ in both, and no such range is 0.05 eV wide. Within that stretch it comes nearest at 1.37 eV, where ε is 7.3 + 21i across c and −5.5 + 16i along c."]}, "run_times": {"this_property": ["r²SCAN single point with independent-particle optics (20 atoms, 256 k-points, 272 bands, k·p interpolation between the k-points): 7.4 min on 4 vCPUs (Intel Xeon)."]}}